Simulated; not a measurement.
{"material": "amorphous SiO₂/largely crystalline HfO₂ with an oxide layer of 75% Ho and 25% U", "family": "dipole layers between amorphous silica and largely crystalline hafnia", "design": {"dopant": "U", "codopant": "Ho", "share": 75}, "added_cations_1e14_per_cm2": {"Ho": 5.44, "U": 1.81}, "method": "Learned potentials made this structure. NEP89 quenched the two films, and PET-MAD relaxed them, and then, with every mass set to 25 u, melted the middle of the stack at 5000 K, held it at 3200 K for 4.5 ps, cooled it to 1400 K in 9 ps and then to 100 K, and relaxed it. r²SCAN in our DFT code at 500 eV (PAW, Γ point, dipole correction) then relaxed it for up to 12 steps, towards 0.12 eV/Å. Atoms tagged 0 stayed where the potentials put them, and those tagged 2 moved as one body. The undoped stacks' and crystalline oxides' values were calculated beforehand in our DFT code, with the same PAW files. A threshold shift is the vacuum step of a blank, which is the same stack with a layer of HfO₂, less this stack's. The learned potential is poor for open 4f shells, so it melted Y in place of Ho, and only the DFT relaxation tells the two apart. There Ho is trivalent, with its 4f electrons held in the core, so their levels are left out of the gap.", "check_against_measurements": "This method missed its check: for six elements, differences between mean shifts were 0.32 V off, where 0.25 was allowed and predicting no change gives 0.44. That supports a large change's direction, and not its size. The other quantities are unchecked. No measured shift was compared for Ho. No measured shift was compared for U.", "limits": "There is no silicon channel, gate metal or fixed charge, and the layer was put at the interface by hand. The potentials have no explicit long-range electrostatics. PET-MAD's energies favour large dipoles more than r²SCAN's do, so it probably exaggerates differences between layers. The slab's free faces can set its gap. The melt's height is fixed by an assumed volume for each oxide, which the added thickness mostly repeats.", "note": "This is one small glass. Its step scatters from glass to glass by 0.6 to 1.2 V, depending on the layer, so only the mean of many is a prediction. A state's shares are as our DFT code divides it among the atoms, and another division would give other shares.", "caution": "Some of these results are doubtful; see the notes after them.", "zero_of_the_shifts": "The blank only adds HfO₂ to HfO₂, which should shift nothing, yet its vacuum step lies 0.26 ± 0.05 V from that of the stack with no layer, for an unknown cause. So the zero of these shifts is unsure by about that much, and those from the blank were mostly more negative than the measured ones. This layer's mean shift is negative from the blank and positive from the stack with no layer, so the calculation doesn't show which way it moves a threshold.", "threshold_shift_of_all_cells_V": {"mean": -0.225, "standard_error": 0.073, "cells": 126, "mean_from_the_stack_with_no_layer": 0.042}, "r2SCAN": {"vacuum_step_hafnia_less_silica_eV": -2.212, "slab_gap_eV": 1.693, "highest_filled_state_shares": {"O": 0.95, "Si": 0.03, "Hf": 0.0, "Ho": 0.01, "U": 0.0}, "lowest_empty_state_shares": {"O": 0.08, "Si": 0.0, "Hf": 0.0, "Ho": 0.0, "U": 0.91}, "threshold_shift_V": 1.214, "largest_force_left_eV_per_angstrom": 0.066, "dopants": {"Ho": {"effective_coordination_number": 5.17, "oxygen_bond_angstrom": 2.244, "share_of_its_oxygens_on_Si": 0.35, "share_of_its_oxygens_on_Hf": 0.65}, "U": {"effective_coordination_number": 4.87, "oxygen_bond_angstrom": 2.03, "share_of_its_oxygens_on_Si": 0.33, "share_of_its_oxygens_on_Hf": 0.33}}, "Si_O_Si_bridges": 41, "oxygens_on_one_Si": 14, "O_O_bonds": 0}, "structure_from_the_learned_potentials": {"cell_angstrom": [10.5, 10.5, 30.0], "elements": "O O Si Si Si Si O Si O O O Si O O O O O O O O Si Si Si Si O O O O O O O Si O O O O O O Si O Si O O O Si Si Si Si O O Si Si Si O O O Si O O O O O O Si Si Si O O O O O O Hf O O O Hf O Hf O O Hf Hf O Hf O O O O Hf O Hf Hf O O O O O O O O O O O O O O O O Hf O O Hf Hf O Hf O O O O Hf Hf Hf O Hf Hf Hf Hf O O O O O O Hf O O O O Hf Hf O O Hf O Ho Ho O O O Ho O O O O Ho U O O O O O U Ho O Ho O", "tags": "01000011111001110101001001000010001001101101101111101111101100010011000011211122222122212221112211222121211111121222211212121221121122211211212111111111111111111111111", "positions_angstrom": [[1.488, 1.186, 7.17], [4.664, 9.242, 10.026], [5.208, 3.607, 6.514], [2.001, 6.512, 8.735], [0.108, 1.765, 7.864], [2.524, 10.424, 6.944], [0.419, 3.926, 11.36], [8.215, 1.217, 12.015], [2.978, 5.411, 12.234], [1.141, 2.657, 14.385], [7.244, 2.485, 12.167], [10.142, 4.735, 8.164], [2.964, 9.984, 8.463], [9.439, 8.884, 10.927], [5.187, 9.775, 12.554], [8.14, 0.504, 13.458], [0.076, 7.246, 5.37], [9.247, 7.364, 13.333], [6.92, 10.474, 6.383], [7.824, 0.093, 15.935], [5.449, 0.636, 6.716], [6.545, 5.991, 6.656], [3.681, 6.289, 11.054], [3.738, 6.014, 6.379], [5.057, 3.62, 8.13], [6.597, 4.117, 10.368], [7.717, 6.801, 5.9], [5.443, 2.107, 6.037], [2.614, 6.814, 5.546], [1.752, 9.341, 6.012], [2.482, 7.002, 10.194], [5.653, 4.68, 9.194], [9.348, 0.839, 7.355], [1.266, 7.563, 7.739], [6.924, 8.369, 10.908], [9.539, 5.99, 7.344], [3.376, 6.123, 7.964], [4.702, 7.301, 11.779], [9.755, 5.043, 11.02], [9.103, 8.836, 6.485], [5.383, 8.743, 11.367], [0.378, 1.863, 9.479], [10.342, 3.314, 7.384], [9.735, 1.653, 11.786], [7.041, 4.052, 11.92], [9.23, 7.217, 6.3], [7.666, 1.252, 14.835], [7.125, 9.266, 16.49], [4.448, 5.275, 10.09], [9.246, 4.622, 9.524], [0.517, 2.276, 11.057], [4.172, 0.146, 9.342], [10.15, 6.555, 14.478], [8.47, 4.87, 12.012], [10.378, 6.525, 11.184], [8.975, 5.919, 15.426], [10.183, 7.939, 12.04], [7.96, 9.428, 8.58], [1.833, 1.978, 11.905], [7.728, 0.352, 10.753], [6.523, 4.466, 6.088], [3.907, 4.44, 5.951], [3.986, 0.092, 6.197], [8.028, 9.349, 10.227], [1.427, 7.761, 6.122], [8.323, 10.082, 7.153], [6.183, 4.63, 13.183], [0.415, 7.532, 15.551], [5.176, 6.732, 6.189], [1.083, 5.178, 8.775], [6.45, 5.825, 8.306], [5.37, 0.556, 8.336], [7.384, 1.808, 20.42], [4.701, 2.7, 16.865], [7.482, 4.207, 22.807], [3.201, 0.31, 14.812], [5.645, 9.733, 19.203], [9.262, 5.471, 20.993], [7.482, 7.988, 24.186], [0.487, 6.742, 22.605], [3.982, 4.213, 22.817], [5.733, 5.324, 23.09], [3.98, 7.991, 24.192], [3.894, 5.276, 18.788], [5.732, 0.08, 23.099], [0.482, 4.212, 22.816], [9.232, 1.442, 24.579], [5.511, 2.806, 20.12], [2.231, 1.447, 24.586], [3.982, 2.743, 24.21], [5.732, 1.444, 24.577], [0.536, 6.84, 20.457], [7.584, 6.73, 20.505], [2.278, 2.764, 20.133], [2.232, 9.139, 24.623], [2.232, 3.892, 24.63], [3.964, 2.906, 13.301], [0.887, 8.66, 12.837], [9.228, 3.888, 24.628], [0.485, 9.466, 22.807], [3.974, 1.494, 22.623], [4.245, 8.309, 19.34], [2.23, 6.697, 24.57], [2.166, 7.982, 20.512], [7.48, 1.49, 22.621], [7.654, 3.146, 18.812], [0.382, 4.098, 16.582], [5.748, 5.854, 20.858], [0.364, 8.198, 18.721], [5.078, 3.552, 14.954], [2.137, 2.035, 17.059], [3.97, 6.742, 22.606], [9.116, 9.515, 19.37], [0.484, 7.989, 24.191], [5.734, 9.135, 24.618], [2.232, 0.085, 23.104], [7.482, 9.462, 22.8], [7.511, 0.378, 19.054], [7.003, 8.46, 19.854], [3.98, 9.466, 22.807], [2.128, 9.478, 19.121], [0.482, 2.742, 24.211], [3.91, 1.701, 20.55], [9.233, 6.692, 24.558], [0.456, 1.614, 20.448], [9.232, 5.323, 23.09], [2.232, 5.329, 23.095], [3.837, 6.575, 20.358], [3.884, 0.492, 18.89], [5.735, 3.889, 24.629], [0.342, 5.533, 18.837], [2.198, 0.281, 20.924], [5.73, 6.695, 24.557], [0.484, 1.494, 22.624], [7.482, 2.74, 24.207], [2.167, 5.516, 20.966], [9.231, 0.296, 20.987], [9.231, 9.133, 24.616], [0.616, 5.46, 13.821], [9.264, 4.168, 19.377], [9.234, 0.079, 23.1], [2.499, 9.626, 17.123], [7.48, 6.736, 22.603], [3.706, 0.774, 16.682], [0.098, 2.782, 18.727], [5.82, 4.21, 18.146], [2.07, 4.036, 18.325], [5.702, 9.834, 17.171], [9.305, 7.982, 20.675], [6.176, 1.852, 14.743], [9.656, 6.882, 17.341], [5.66, 0.352, 20.962], [6.122, 4.932, 15.983], [0.148, 0.41, 15.818], [8.317, 8.704, 17.547], [1.464, 9.404, 14.941], [2.13, 4.005, 13.406], [3.234, 4.509, 15.065], [9.21, 2.797, 20.852], [6.799, 8.097, 15.47], [8.005, 5.802, 18.703], [0.379, 0.156, 19.04], [0.129, 2.255, 16.272], [7.065, 6.272, 14.485], [3.882, 1.235, 10.426], [3.772, 0.912, 12.534], [8.738, 2.405, 15.317]]}, "structure_after_r2SCAN": {"cell_angstrom": [10.5, 10.5, 30.0], "elements": "O O Si Si Si Si O Si O O O Si O O O O O O O O Si Si Si Si O O O O O O O Si O O O O O O Si O Si O O O Si Si Si Si O O Si Si Si O O O Si O O O O O O Si Si Si O O O O O O Hf O O O Hf O Hf O O Hf Hf O Hf O O O O Hf O Hf Hf O O O O O O O O O O O O O O O O Hf O O Hf Hf O Hf O O O O Hf Hf Hf O Hf Hf Hf Hf O O O O O O Hf O O O O Hf Hf O O Hf O Ho Ho O O O Ho O O O O Ho U O O O O O U Ho O Ho O", "tags": "01000011111001110101001001000010001001101101101111101111101100010011000011211122222122212221112211222121211111121222211212121221121122211211212111111111111111111111111", "positions_angstrom": [[1.488, 1.186, 7.17], [4.646, 9.221, 10.015], [5.208, 3.607, 6.514], [2.001, 6.512, 8.735], [0.108, 1.765, 7.864], [2.524, 10.424, 6.944], [0.203, 3.804, 11.378], [8.165, 1.095, 11.981], [2.842, 5.437, 12.21], [0.77, 2.663, 14.223], [7.349, 2.454, 12.162], [10.142, 4.735, 8.164], [2.964, 9.984, 8.463], [9.382, 8.849, 10.82], [5.147, 9.769, 12.538], [7.94, 0.335, 13.384], [0.076, 7.246, 5.37], [9.001, 7.349, 13.134], [6.92, 10.474, 6.383], [7.2, 0.016, 15.798], [5.449, 0.636, 6.716], [6.545, 5.991, 6.656], [3.647, 6.279, 11.073], [3.738, 6.014, 6.379], [5.057, 3.62, 8.13], [6.576, 3.964, 10.289], [7.717, 6.801, 5.9], [5.443, 2.107, 6.037], [2.614, 6.814, 5.546], [1.752, 9.341, 6.012], [2.485, 7.015, 10.188], [5.653, 4.68, 9.194], [9.348, 0.839, 7.355], [1.266, 7.563, 7.739], [6.874, 8.322, 10.898], [9.539, 5.99, 7.344], [3.376, 6.123, 7.964], [4.668, 7.283, 11.838], [9.62, 4.992, 10.979], [9.103, 8.836, 6.485], [5.343, 8.725, 11.365], [0.308, 1.816, 9.478], [10.342, 3.314, 7.384], [9.731, 1.376, 11.807], [6.968, 3.965, 11.845], [9.23, 7.217, 6.3], [7.236, 1.116, 14.632], [6.461, 9.163, 16.225], [4.49, 5.29, 10.14], [9.186, 4.579, 9.473], [0.412, 2.157, 11.054], [4.172, 0.146, 9.342], [9.77, 6.481, 14.312], [8.317, 4.9, 11.954], [10.295, 6.449, 11.096], [8.495, 5.839, 15.128], [10.046, 7.861, 11.924], [7.96, 9.428, 8.58], [1.757, 1.944, 11.865], [7.616, 0.312, 10.701], [6.523, 4.466, 6.088], [3.907, 4.44, 5.951], [3.986, 0.092, 6.197], [7.952, 9.312, 10.191], [1.427, 7.761, 6.122], [8.323, 10.082, 7.153], [5.969, 4.48, 13.016], [-0.096, 7.453, 15.469], [5.176, 6.732, 6.189], [1.083, 5.178, 8.775], [6.45, 5.825, 8.306], [5.37, 0.556, 8.336], [6.613, 1.623, 20.136], [4.346, 2.503, 16.562], [6.707, 3.977, 22.502], [2.769, 0.24, 14.629], [4.909, 9.542, 18.927], [8.489, 5.264, 20.695], [6.708, 7.758, 23.881], [-0.288, 6.511, 22.3], [3.208, 3.983, 22.512], [4.958, 5.094, 22.785], [3.206, 7.761, 23.887], [3.194, 5.126, 18.497], [4.958, -0.15, 22.794], [-0.292, 3.982, 22.511], [8.457, 1.212, 24.274], [4.754, 2.65, 19.867], [1.456, 1.217, 24.281], [3.207, 2.513, 23.905], [4.958, 1.214, 24.272], [-0.226, 6.674, 20.173], [6.818, 6.529, 20.205], [1.51, 2.576, 19.951], [1.458, 8.909, 24.318], [1.457, 3.662, 24.324], [3.706, 2.946, 13.108], [0.741, 8.534, 12.754], [8.454, 3.657, 24.323], [-0.29, 9.236, 22.502], [3.2, 1.264, 22.318], [3.47, 8.149, 19.055], [1.456, 6.467, 24.265], [1.42, 7.786, 20.249], [6.706, 1.259, 22.316], [6.884, 2.954, 18.545], [-0.143, 4.013, 16.373], [4.988, 5.646, 20.557], [-0.345, 8.047, 18.454], [4.795, 3.434, 14.749], [1.646, 2.035, 16.934], [3.196, 6.512, 22.301], [8.397, 9.352, 19.083], [-0.291, 7.759, 23.886], [4.96, 8.905, 24.313], [1.458, -0.145, 22.799], [6.708, 9.232, 22.495], [6.769, 0.192, 18.788], [6.218, 8.247, 19.576], [3.206, 9.236, 22.502], [1.405, 9.295, 18.84], [-0.293, 2.512, 23.906], [3.174, 1.532, 20.278], [8.459, 6.462, 24.253], [-0.295, 1.426, 20.155], [8.458, 5.093, 22.785], [1.457, 5.099, 22.79], [3.093, 6.406, 20.066], [3.212, 0.35, 18.632], [4.961, 3.659, 24.324], [-0.46, 5.393, 18.559], [1.448, 0.067, 20.613], [4.956, 6.465, 24.252], [-0.291, 1.264, 22.319], [6.707, 2.51, 23.902], [1.405, 5.293, 20.59], [8.494, 0.092, 20.699], [8.456, 8.902, 24.311], [0.332, 5.432, 13.727], [8.489, 3.969, 19.08], [8.459, -0.151, 22.794], [1.888, 9.533, 16.884], [6.706, 6.506, 22.298], [3.177, 0.716, 16.495], [-0.614, 2.639, 18.455], [5.172, 4.151, 17.899], [1.32, 3.981, 18.276], [5.016, 9.689, 16.896], [8.537, 7.781, 20.352], [5.753, 1.681, 14.312], [8.96, 6.751, 17.082], [4.905, 0.16, 20.678], [5.687, 4.903, 15.776], [-0.311, 0.354, 15.509], [7.594, 8.523, 17.294], [1.05, 9.294, 14.794], [1.869, 3.986, 13.267], [2.916, 4.389, 14.938], [8.449, 2.599, 20.556], [6.181, 8.042, 15.146], [7.213, 5.602, 18.406], [-0.361, 0.003, 18.724], [-0.317, 2.177, 16.019], [6.586, 6.221, 14.234], [3.879, 1.21, 10.453], [3.714, 0.872, 12.538], [8.221, 2.312, 15.195]]}, "notes_on_the_results": {"known_limit": "Where our DFT code holds a lanthanide's 4f shell in the core, it uses pslibrary's PAW files with an added f projector. That projector was set by agreement with VASP, so a repeat in VASP isn't wholly independent. "}, "run_times": ["melt and quench of 2 cells with the learned potential PET-MAD, 64 runs (167 atoms): 2,405 to 5,706 s each on 4 vCPUs (AMD EPYC, Intel Xeon).", "r²SCAN relaxation in our DFT code, 128 runs (167 atoms): 357 to 2,439 s each on 16 vCPUs (AMD EPYC, Intel Xeon).", "HSE06 single point in our DFT code, 4 runs (167 atoms): 671 to 1,507 s each on 16 vCPUs (AMD EPYC, Intel Xeon)."]}